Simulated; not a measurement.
{"formula": "CaCo2O4", "space_group": "I4_1/a", "property": "effective masses", "method": {"name": "r²SCAN+U without spin–orbit coupling or phonons, as the bare bands' conductivity masses, averaged over each edge's carriers at 300 K", "program": "The DFT code and BoltzTraP2 26.3.1"}, "notes": ["A carrier's mass is the harmonic mean over directions.", "The distance to the next band is the least at one k-point, among the states within 0.1 eV of the edge.", "The moments are held in their order, which a real crystal may have lost at 300 K. Another order, even of nearly the same energy, can halve or double a heavy mass.", "These masses can depend strongly on the U, and with the same U two codes differed by a quarter in one of our tests. Real carriers in such a crystal may hop as small polarons, which are left out.", "Coordinates of k are in the reciprocal axes of the conventional cell.", "The remaining notes are on the crystal's structure and ground state.", "In our tests on oxides, the gap in r²SCAN with a U missed measured ones by 0.5 eV on average, and was about as often too wide as too narrow.", "r²SCAN+U can choose the wrong magnetic order, or give one to a crystal that really has none."], "caution": "Some of these results are doubtful; see the notes after them.", "structure": {"origin_choice": 2, "cell": {"a": 5.696, "c": 9.538}, "sites": [["Ca", "4a", 0, 0.25, 0.125], ["Co", "8d", 0, 0, 0.5], ["O", "16f", 0.1335, 0.0246, 0.3217]], "relaxed_in": "r²SCAN+U (U = 2.3 eV on Co)", "starting_structure": "a calculated one from the Materials Project"}, "values": {"electron_mass_mₑ": 3.5, "electron_masses_by_direction_mₑ": {"in the ab plane": 2.7, "along c": 8.5}, "electron_density_of_states_mass_mₑ": 4.6, "effective_density_of_conduction_states_at_300_K_per_cm3": 2.5e+20, "conduction_bottom_at": "Γ", "distance_to_the_next_conduction_band_of_its_spin_eV": 0.24, "hole_mass_mₑ": 5.4, "hole_masses_by_direction_mₑ": {"in the ab plane": 5.3, "along c": 5.5}, "hole_density_of_states_mass_mₑ": 12, "effective_density_of_valence_states_at_300_K_per_cm3": 1e+21, "valence_top_at": "near k = (0.46, 0.11, 0.03)", "distance_to_the_next_valence_band_of_its_spin_eV": 0.08}, "ground_state": {"method": "r²SCAN+U", "program": "dft", "energy_above_hull_meV_per_atom": 103, "magnetic_order": "antiferromagnetic"}, "notes_on_the_results": {"notes": ["HSE06 puts the valence top at zone-boundary point k = (0, 0, 1), so the holes' masses may differ from these.", "The gap of these bands, 1.74 eV, is well under HSE06's, 2.94, but HSE06 can overstate the gaps of such compounds, so either may be the nearer.", "The remaining notes are on the crystal's structure and ground state.", "The crystal lies 103 meV per atom above another structure of this formula, one from the Materials Project in space group Pmmn.", "Another structure of this formula, one from the Materials Project in space group Pnma, lies 64 meV per atom below the crystal."], "on_the_method": {"known_error": "We have no test on magnets or on bands as narrow as its electrons' and holes', whose masses depend strongly on the functional and the U, and whose real carriers often hop as small polarons."}}, "run_times": {"this_property": ["r²SCAN+U single point with band energies, 6 runs (14 atoms, 245 k-points, spin-polarised): from 16 s (bands at 1 k-point) to 56 s (bands at 299 k-points) on 16 vCPUs, summing to 3.2 min.", "BoltzTraP2, band interpolation and Boltzmann transport (14 atoms, 12 bands, 616 irreducible k-points): 14 s on 4 vCPUs (Intel Xeon).", "Together these used 52 vCPU-minutes."]}}